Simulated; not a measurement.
{"formula": "Cu3TiO4", "space_group": "P2/m", "property": "electric field gradients and quadrupole couplings", "method": {"name": "r²SCAN+U (U = 1.4 eV on Ti)", "program": "dft", "known_error": "In our tests on 74 crystals, none a known magnet or with a U, 83 quadrupole couplings lay typically 10% from the measured ones, but small ones can be far off, and in four salts with nearly degenerate d orbitals Fe's Mössbauer splittings were mostly 1.6 to 3 times too large."}, "notes": ["The gradients are for atoms at rest. Vzz is the tensor's principal value of largest size. A coupling is the size of eQVzz/h, for the isotope's tabulated quadrupole moment Q (Stone, IAEA, INDC(NDS)-0833, 2021). A site's number counts its element's sites in the structure's order.", "The remaining notes are on the crystal's structure and ground state.", "r²SCAN binds monovalent Cu in oxides too weakly against divalent Cu and the metal, by about 0.1 eV for each Cu atom in our test against measurement. So it makes Cu₂O unstable against CuO and Cu, though the real one is stable.", "r²SCAN+U can choose the wrong magnetic order, or give one to a crystal that really has none."], "caution": "The crystal's structure or ground state is in some doubt; see the notes after the results.", "values": {"sites": {"Cu1": {"Vzz_1e21_V_per_m2": -6.94, "asymmetry": 0.02, "Vzz_axis": "towards a neighbouring O", "isotope": "63Cu", "quadrupole_coupling_size_MHz": 36.9, "highest_NQR_line_MHz": 18.5}, "Cu2": {"Vzz_1e21_V_per_m2": -9.52, "asymmetry": 0.03, "Vzz_axis": "towards a neighbouring O", "isotope": "63Cu", "quadrupole_coupling_size_MHz": 50.6, "highest_NQR_line_MHz": 25.3}, "Cu3": {"Vzz_1e21_V_per_m2": -14.5, "asymmetry": 0.08, "Vzz_axis": "at 88° to its shortest bond (to O)", "isotope": "63Cu", "quadrupole_coupling_size_MHz": 77.3, "highest_NQR_line_MHz": 38.7}, "Ti": {"Vzz_1e21_V_per_m2": -3.51, "asymmetry": 0.45, "isotope": "49Ti", "quadrupole_coupling_size_MHz": 21.0, "highest_NQR_line_MHz": 4.4}, "O1": {"Vzz_1e21_V_per_m2": 3.01, "asymmetry": 0.37, "isotope": "17O", "quadrupole_coupling_size_MHz": 1.87, "highest_NQR_line_MHz": 0.546}, "O2": {"Vzz_1e21_V_per_m2": 3.61, "asymmetry": 0.33, "isotope": "17O", "quadrupole_coupling_size_MHz": 2.24, "highest_NQR_line_MHz": 0.657}}}, "structure": {"cell": {"a": 5.469, "b": 2.961, "c": 5.986, "beta": 108.76}, "sites": [["Cu", "1a", 0, 0, 0], ["Cu", "1e", 0.5, 0.5, 0], ["Cu", "1f", 0, 0.5, 0.5], ["Ti", "1g", 0.5, 0, 0.5], ["O", "2m", 0.1144, 0, 0.3295], ["O", "2n", 0.449, 0.5, 0.69]], "relaxed_in": "r²SCAN+U (U = 1.4 eV on Ti)", "starting_structure": "a calculated one from the Alexandria database"}, "ground_state": {"method": "r²SCAN+U", "program": "dft", "energy_above_hull_meV_per_atom": 57, "magnetic_order": "antiferromagnetic"}, "notes_on_the_results": {"notes": ["By Löwdin's projections, Cu1's d orbitals hold 9.64 electrons, and dxy + dx²−y² − (dxz + dyz)/2 − dz² is +0.30, with z along the axis of Vzz; Cu2's d orbitals hold 9.63 electrons, and dxy + dx²−y² − (dxz + dyz)/2 − dz² is +0.31, with z along the axis of Vzz; Cu3's d orbitals hold 9.33 electrons, and dxy + dx²−y² − (dxz + dyz)/2 − dz² is −0.58, with z along the axis of Vzz. These counts move charge from anions to cations, so they compare only between sites with like neighbours, and to about 0.03 electron. A positive imbalance makes Vzz more positive, but uneven p orbitals, which aren't counted, often outweigh it.", "The gradients are those of the magnetic state, whose order, uneven filling of the orbitals or slight distortion can give a site a gradient or an asymmetry that the structure's symmetry forbids. Where it makes a site's atoms differ, the largest is given. Vzz runs from +2.76 to +3.01 at O1. An NQR line leaves out the hyperfine field of that order, which would split it.", "The remaining notes are on the crystal's structure and ground state.", "Another structure of this formula, one from the Materials Project in space group Pnnm, lies 21 meV per atom below the crystal.", "In its magnetic order, a distortion shifts atoms by up to 0.04 Å, which is averaged out in the structure that is given.", "The crystal has moments on Cu, which has no U, and in our tests on such compounds the gap in r²SCAN+U was typically a third of HSE06's."]}, "run_times": {"this_property": ["r²SCAN+U single point with electric field gradients (32 atoms, 120 k-points, spin-polarised): 1.7 min on 16 vCPUs (AMD EPYC).", "r²SCAN+U single point (32 atoms, 120 k-points, spin-polarised): 2.2 min on 16 vCPUs (AMD EPYC).", "Together these used 63 vCPU-minutes."]}}